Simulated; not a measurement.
{"formula": "Ru5RhAl6", "space_group": "Cmmm", "property": "plasma frequency and Fermi velocity", "method": {"name": "r²SCAN", "program": "The DFT code and BoltzTraP2 26.3.1", "known_error": "In our tests on 28 metals, its plasma frequencies missed the measured ones by 13% in the median and were mostly too high, most of all in the magnets Fe and FeSn, at 1.7 and 2.6 times the measured."}, "notes": ["The sums over the Fermi surface are at 300 K, without spin–orbit coupling. The plasma frequency is Drude's, unscreened. All electrons are taken to have one mean free path λ, which isn't calculated. Correlations that make electrons heavier are left out."], "caution": "Some of these results are doubtful; see the notes after them.", "structure": {"cell": {"a": 4.214, "b": 12.643, "c": 5.963}, "sites": [["Ru", "2a", 0, 0, 0], ["Ru", "4i", 0, 0.3341, 0], ["Ru", "4j", 0, 0.3339, 0.5], ["Rh", "2d", 0, 0, 0.5], ["Al", "4l", 0, 0.5, 0.2499], ["Al", "8n", 0, 0.1676, 0.25]], "relaxed_in": "r²SCAN", "starting_structure": "a calculated one from the Alexandria database"}, "values": {"plasma_frequency_eV": 6.41, "rms_fermi_velocity_1e5_m_per_s": 5.49, "resistivity_times_mean_free_path_1e-16_ohm_m2": 7.51, "lowest_plasma_frequency_eV": 6.0, "highest_plasma_frequency_eV": 6.67, "resistivity_times_mean_free_path_along_best_axis_1e-16_ohm_m2": 6.69, "resistivity_times_mean_free_path_along_worst_axis_1e-16_ohm_m2": 8.49}, "ground_state": {"method": "r²SCAN", "program": "dft", "energy_above_hull_meV_per_atom": 2, "magnetic_order": "none"}, "notes_on_the_results": {"notes": ["The plasma frequency is 6.67 eV along c, 6.54 along a and 6.00 along b, with a root mean square of 6.41. On their own k-mesh, these sums have 0.69 states per eV and atom at the Fermi level.", "The resistivity times λ is 6.69 × 10⁻¹⁶ Ω m² along c, 7.58 along a and 8.49 along b, with a harmonic mean of 7.51.", "A check of the slopes at some points suggests that the interpolation makes the plasma frequency about 4% too low."]}, "run_times": {"this_property": ["r²SCAN single point with band energies, 23 runs (12 atoms, 320 k-points): from 10 s (bands at 228 k-points) to 26 s (bands at 1,212 k-points) on 16 vCPUs (AMD EPYC), summing to 6.9 min.", "BoltzTraP2, band interpolation and Boltzmann transport, 4 runs (12 atoms, 9 bands): from 11 s (99 irreducible k-points) to 21 s (1,530 irreducible k-points) on 4 vCPUs (Intel Xeon), summing to 56 s.", "BoltzTraP2, band interpolation and Boltzmann transport, 2 runs (12 atoms, 9 bands): 90 s (4,048 irreducible k-points) and 12 min (10,912 irreducible k-points) on 32 vCPUs (AMD EPYC).", "Together these used 8.9 vCPU-hours."]}}